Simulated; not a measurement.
{"formula": "CuAu2ZnAl", "space_group": "P2_1/m", "property": "electric field gradients and quadrupole couplings", "method": {"name": "r²SCAN", "program": "dft", "known_error": "These runs use's own PAW data, which differ from the ground state's."}, "notes": ["The gradients are for atoms at rest. Vzz is the tensor's principal value of largest size. A coupling is the size of eQVzz/h, for the isotope's tabulated quadrupole moment Q (Stone, IAEA, INDC(NDS)-0833, 2021). A site's number counts its element's sites in the structure's order.", "Spin–orbit coupling is left out, which can move the gradients at and beside Au. In our tests it moved some heavy elements' by next to nothing, and Bi's in Bi₂Se₃ by over half."], "caution": "Some of these results are doubtful; see the notes after them.", "structure": {"cell": {"a": 6.244, "b": 3.865, "c": 6.285, "beta": 90.92}, "sites": [["Cu", "2e", 0.1566, 0.25, 0.0656], ["Au", "2e", 0.5286, 0.25, 0.8058], ["Au", "2e", 0.9772, 0.25, 0.666], ["Zn", "2e", 0.7645, 0.25, 0.1799], ["Al", "2e", 0.3268, 0.25, 0.44]], "relaxed_in": "r²SCAN", "starting_structure": "a calculated one from the Alexandria database"}, "values": {"sites": {"Cu": {"Vzz_1e21_V_per_m2": -0.42, "asymmetry": 0.43, "isotope": "63Cu", "quadrupole_coupling_size_MHz": 2.26, "highest_NQR_line_MHz": 1.16}, "Au1": {"Vzz_1e21_V_per_m2": 5.12, "asymmetry": 0.13, "Vzz_axis": "along b", "isotope": "197Au", "quadrupole_coupling_size_MHz": 67.7, "highest_NQR_line_MHz": 34.0}, "Au2": {"Vzz_1e21_V_per_m2": 6.67, "asymmetry": 0.72, "Vzz_axis": "at 46° to its shortest bond (to Al)", "isotope": "197Au", "quadrupole_coupling_size_MHz": 88.2, "highest_NQR_line_MHz": 47.7}, "Zn": {"Vzz_1e21_V_per_m2": 4.47, "asymmetry": 0.26, "isotope": "67Zn", "quadrupole_coupling_size_MHz": 13.2, "highest_NQR_line_MHz": 3.91}, "Al": {"Vzz_1e21_V_per_m2": -1.4, "asymmetry": 0.6, "isotope": "27Al", "quadrupole_coupling_size_MHz": 4.95, "highest_NQR_line_MHz": 1.4}}}, "ground_state": {"method": "r²SCAN", "program": "dft", "energy_above_hull_meV_per_atom": 31, "magnetic_order": "none"}, "notes_on_the_results": {"notes": ["At Au1, a coarser mesh of k-points changes the gradient by 7%.", "At Au2, a coarser mesh of k-points changes the gradient by 5%.", "By Löwdin's projections in the DFT code, Au1's d orbitals hold 9.66 electrons, and dxy + dx²−y² − (dxz + dyz)/2 − dz² is +0.01, with z along the axis of Vzz; Au2's d orbitals hold 9.68 electrons, and dxy + dx²−y² − (dxz + dyz)/2 − dz² is +0.01, with z along the axis of Vzz. These counts move charge from anions to cations, so they compare only between sites with like neighbours, and to about 0.03 electron. A positive imbalance makes Vzz more positive, but uneven p orbitals, which aren't counted, often outweigh it.", "The gradient at Au1 and Au2 is less sure than the known error says. Those of linear gold(I) were 11 to 38% too small, and those of square-planar gold(III) up to 1.9 mm/s off, most of all where the measured one is near zero.", "At Cu, Zn and Al, a coarser mesh of k-points may change the gradient by up to a quarter, or by 0.04 × 10²¹ V/m² where it is small."]}, "run_times": {"this_property": ["r²SCAN single point with electric field gradients (10 atoms, 2,600 k-points): 2.0 min on 16 vCPUs (Intel Xeon).", "r²SCAN single point with electric field gradients on a coarser k-mesh as a check (10 atoms, 1,200 k-points): 2.1 min on 4 vCPUs (Intel Xeon).", "r²SCAN single point (10 atoms, 560 k-points): 24 s on 16 vCPUs (AMD EPYC).", "Together these used 46 vCPU-minutes."]}}